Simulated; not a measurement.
{"series": "Exchange of hydroxide, oxide or water for L, with a charge of 0, to give Si(IV) with 2 × L, at a net charge of 0", "what_changes": "the ligand L", "about": "These values are gathered from the members' own records, and the series may have further members that aren't given here. A pair of members is compared in the methods that have both. The methods disagree on it if two put it in opposite orders, each by more than any stated margin, and it's otherwise too close to tell if one is within that margin. Signs are counted likewise. A percentage is null where the mean size is within the margin. Agreement between methods doesn't show that they're right.", "quantities": [{"quantity": "log₁₀ K of exchange, with 12 outer waters", "methods_and_checks": ["Single points in def2-TZVPD and SMD water, with any CCSD(T) in a local approximation (DLPNO) and near its basis limit, on B3LYP-D4's structures and vibrations of the lowest forms that a learned potential proposed, at 25 °C. Any CCSD(T) has ωB97M-V's outer waters. All methods share their arrangements, which scatter by about 6 kJ/mol a solute, so small differences between members may be chance. We found too few measured constants of this sort to check it. As a rough guide, this is the check of our binding constants. Against 553 binding constants that were measured, or follow from measured constants, ωB97M-V's values with 12 outer waters were 2.5 powers of ten off on average (50% of their mean size), with a mean error of +1.8."], "members": [{"member": "acetate, as C₂H₄O₂", "note": "[Si(C₂H₃O₂)(OH)₃] + C₂H₄O₂ ⇌ [Si(C₂H₃O₂)₂(OH)₂(H₂O)].", "ωB97M-V": -8.2, "PBE0-D3(BJ)": -10.2, "r²SCAN-D4": -9.1}, {"member": "catecholate, as C₆H₆O₂", "note": "[Si(C₆H₅O₂)(OH)₃] + C₆H₆O₂ ⇌ [Si(C₆H₅O₂)₂(OH)₂] + H₂O.", "ωB97M-V": -2.7, "PBE0-D3(BJ)": -2.8, "r²SCAN-D4": -3.7}, {"member": "fluoride, as HF", "note": "[SiF(OH)₃] + HF ⇌ [SiF₂(OH)₂(H₂O)].", "ωB97M-V": 0.4, "PBE0-D3(BJ)": -1.8, "r²SCAN-D4": -0.9}, {"member": "glycinate, as C₂H₅NO₂", "note": "[Si(C₂H₄NO₂)(OH)₃] + C₂H₅NO₂ ⇌ [Si(C₂H₄NO₂)₂(OH)₂] + H₂O.", "ωB97M-V": 1.2, "PBE0-D3(BJ)": 1.0, "r²SCAN-D4": -0.5, "CCSD(T)": 0.9}, {"member": "malonate, as C₃H₄O₄", "note": "[Si(C₃H₃O₄)(OH)₃(H₂O)] + C₃H₄O₄ ⇌ [Si(C₃H₂O₄)(C₃H₃O₄)(OH)(H₂O)₂] + H₂O.", "ωB97M-V": -1.5, "PBE0-D3(BJ)": -1.8, "r²SCAN-D4": -1.9}, {"member": "oxalate, as C₂H₂O₄", "note": "[Si(C₂HO₄)(OH)₃(H₂O)] + C₂H₂O₄ ⇌ [Si(C₂O₄)₂(H₂O)₂] + 2 H₂O.", "ωB97M-V": 8.0, "PBE0-D3(BJ)": 9.6, "r²SCAN-D4": 7.9, "CCSD(T)": 8.8}, {"member": "silicate, as H₄SiO₄", "note": "[Si(H₃SiO₄)(OH)₃] + H₄SiO₄ ⇌ [Si(H₃SiO₄)₂(OH)₂] + H₂O. Its record lists a doubt.", "ωB97M-V": 1.0, "PBE0-D3(BJ)": 0.6, "r²SCAN-D4": 0.3, "CCSD(T)": 0.9}], "agreement": {"margin": 0.5, "all methods": {"on_each_member's_sign": {"agree": 4, "disagree": 0, "too_close_to_tell": 3}, "on_each_pair's_order": {"agree": 18, "disagree": 0, "too_close_to_tell": 3}}, "PBE0-D3(BJ) against ωB97M-V": {"on_each_member's_sign": {"agree": 6, "disagree": 0, "too_close_to_tell": 1}, "on_each_pair's_order": {"agree": 19, "disagree": 0, "too_close_to_tell": 2}, "mean_difference": -0.514, "mean_absolute_difference_as_percent_of_the_mean_size": 29.6, "mean_absolute_difference_in_changes_between_members_as_percent_of_their_mean_size": 26.1}, "r²SCAN-D4 against ωB97M-V": {"on_each_member's_sign": {"agree": 4, "disagree": 0, "too_close_to_tell": 3}, "on_each_pair's_order": {"agree": 19, "disagree": 0, "too_close_to_tell": 2}, "mean_difference": -0.871, "mean_absolute_difference_as_percent_of_the_mean_size": 26.5, "mean_absolute_difference_in_changes_between_members_as_percent_of_their_mean_size": 11.7}, "CCSD(T) against ωB97M-V": {"on_each_member's_sign": {"agree": 3, "disagree": 0}, "on_each_pair's_order": {"agree": 2, "disagree": 0, "too_close_to_tell": 1}, "mean_difference": 0.133, "mean_absolute_difference_as_percent_of_the_mean_size": 11.8, "mean_absolute_difference_in_changes_between_members_as_percent_of_their_mean_size": 15.7}}}, {"quantity": "log₁₀ K of exchange, with no outer waters", "methods_and_checks": ["Single points in def2-TZVPD and SMD water, with any CCSD(T) in a local approximation (DLPNO) and near its basis limit, on B3LYP-D4's structures and vibrations of the lowest forms that a learned potential proposed, at 25 °C. Each species' form was chosen by ωB97M-V, allowing for outer waters, and so needn't be its lowest without them, or in another method. We found too few measured constants of this sort to check it. As a rough guide, this is the check of our binding constants. Against 553 binding constants that were measured, or follow from measured constants, ωB97M-V's values with no outer waters were 9.3 powers of ten off on average (185% of their mean size), with a mean error of +9.3."]}, {"quantity": "the product's shortest bond from the centre to that ligand, in Å", "methods_and_checks": ["B3LYP-D4 in C-PCM water, with no outer waters. Each species' form was chosen by ωB97M-V, allowing for outer waters, and so needn't be its lowest without them, or in another method."], "members": [{"member": "acetate, as C₂H₄O₂", "note": "In [Si(C₂H₃O₂)₂(OH)₂].", "B3LYP-D4": 1.667}, {"member": "catecholate, as C₆H₆O₂", "note": "In [Si(C₆H₅O₂)₂(OH)₂].", "B3LYP-D4": 1.64}, {"member": "fluoride, as HF", "note": "In [SiF₂(OH)₂].", "B3LYP-D4": 1.599}, {"member": "glycinate, as C₂H₅NO₂", "note": "In [Si(C₂H₄NO₂)₂(OH)₂].", "B3LYP-D4": 1.829}, {"member": "malonate, as C₃H₄O₄", "note": "In [Si(C₃H₂O₄)(C₃H₃O₄)(OH)(H₂O)₂].", "B3LYP-D4": 1.75}, {"member": "oxalate, as C₂H₂O₄", "note": "In [Si(C₂O₄)₂(H₂O)₂].", "B3LYP-D4": 1.737}, {"member": "silicate, as H₄SiO₄", "note": "In [Si(H₃SiO₄)₂(OH)₂].", "B3LYP-D4": 1.626}]}]}